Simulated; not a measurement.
{"formula": "C16H13BrN2O2", "space_group": "P-1", "property": "relaxed structure and formation energy", "method": {"name": "r²SCAN+rVV10", "program": "dft", "known_error": "On molecular and organic crystals with hydrogen in our tests, none with a Hubbard U, it put 14 formation energies 0.1 eV per atom below their measured enthalpies, and made volumes 5% too small, on average. Its competing phases and elements may have used any of our builds. Put on one zero, their energies agreed within 0.13 meV per atom in nine of ten, but about one magnetic run in fifty ended in another state."}, "notes": ["The hull is built from a list of measured and predicted phases of these elements, in the same method. Most of those were relaxed by a learned potential and then loosely by DFT, which in a few left the potential's cell as it was.", "The formation energy leaves out zero-point energy, which matters with so much hydrogen.", "The cohesive energy is relative to free atoms, and not to free molecules.", "An organic compound can lie far above the hull and still keep, since its bonds change only over high barriers.", "The groups are judged by their atoms' distances, and leave out bonds to metals.", "A label such as C1 counts that element's sites, in the structure's order.", "The formation energy is relative to graphite, H₂ molecules, O₂ molecules, N₂ molecules and solid Br₂.", "Our list of phases has no other structure of this formula, so none was compared.", "In a crystal of molecules, the gap in r²SCAN+rVV10 was typically 35 to 45% narrower than by G₀W₀ in our tests."], "structure": {"cell": {"a": 8.406, "b": 9.614, "c": 9.896, "alpha": 68.33, "beta": 67.8, "gamma": 89.41}, "sites": [["C", "2i", 0.0138, 0.2909, 0.1051], ["C", "2i", 0.0502, 0.7504, 0.9876], ["C", "2i", 0.0525, 0.7896, 0.7312], ["C", "2i", 0.1253, 0.8889, 0.1865], ["C", "2i", 0.1792, 0.8753, 0.9178], ["C", "2i", 0.1853, 0.9103, 0.6632], ["C", "2i", 0.189, 0.7611, 0.2864], ["C", "2i", 0.2492, 0.9549, 0.7534], ["C", "2i", 0.2494, 0.9267, 0.0144], ["C", "2i", 0.3293, 0.4558, 0.186], ["C", "2i", 0.3195, 0.5314, 0.6629], ["C", "2i", 0.3252, 0.3871, 0.663], ["C", "2i", 0.4018, 0.8444, 0.029], ["C", "2i", 0.4287, 0.5842, 0.7151], ["C", "2i", 0.457, 0.5069, 0.2363], ["C", "2i", 0.4659, 0.6503, 0.24], ["H", "2i", -0.0033, 0.6854, 0.1147], ["H", "2i", 0.0035, 0.7598, 0.6573], ["H", "2i", -0.0107, 0.8588, 0.2132], ["H", "2i", 0.1166, 0.3865, 0.0487], ["H", "2i", 0.134, 0.9842, 0.2197], ["H", "2i", 0.1967, 0.4444, 0.2725], ["H", "2i", 0.234, 0.6014, 0.6188], ["H", "2i", 0.2442, 0.3436, 0.6196], ["H", "2i", 0.2998, 0.0474, 0.9491], ["H", "2i", 0.3502, 0.3469, 0.177], ["H", "2i", 0.3498, 0.052, 0.6988], ["H", "2i", 0.3388, 0.5378, 0.0708], ["H", "2i", 0.4281, 0.6971, 0.7154], ["O", "2i", 0.1161, 0.68, 0.4256], ["O", "2i", 0.4602, 0.1469, 0.0771], ["N", "2i", 0.3556, 0.751, 0.1873], ["N", "2i", 0.4296, 0.2955, 0.7132], ["Br", "2i", 0.2816, 0.0196, 0.4396]], "relaxed_in": "r²SCAN+rVV10", "before_relaxation": {"source": "a measured one from the Crystallography Open Database", "space_group": "P-1", "cell": {"a": 8.611, "b": 9.848, "c": 9.948, "alpha": 68.96, "beta": 68.3, "gamma": 89.18}, "sites": [["C", "2i", 0.0017, 0.278, 0.1147], ["C", "2i", 0.0585, 0.7603, 0.9808], ["C", "2i", 0.0629, 0.7993, 0.7267], ["C", "2i", 0.1357, 0.8875, 0.1845], ["C", "2i", 0.1836, 0.8779, 0.9161], ["C", "2i", 0.1896, 0.9143, 0.6638], ["C", "2i", 0.1964, 0.7619, 0.2811], ["C", "2i", 0.2497, 0.9554, 0.757], ["C", "2i", 0.2535, 0.9234, 0.0159], ["C", "2i", 0.3208, 0.4509, 0.201], ["C", "2i", 0.3252, 0.5237, 0.6668], ["C", "2i", 0.3273, 0.3816, 0.6745], ["C", "2i", 0.3998, 0.8397, 0.0291], ["C", "2i", 0.437, 0.5794, 0.7093], ["C", "2i", 0.4504, 0.508, 0.2418], ["C", "2i", 0.4634, 0.6487, 0.2373], ["H", "2i", 0.0135, 0.7044, 0.0915], ["H", "2i", 0.0187, 0.7748, 0.6615], ["H", "2i", 0.0223, 0.8598, 0.1995], ["H", "2i", 0.0892, 0.3596, 0.0689], ["H", "2i", 0.1377, 0.9705, 0.2133], ["H", "2i", 0.2108, 0.456, 0.2711], ["H", "2i", 0.2465, 0.5828, 0.6336], ["H", "2i", 0.2511, 0.3437, 0.6422], ["H", "2i", 0.2932, 0.0267, 0.9665], ["H", "2i", 0.3308, 0.351, 0.2105], ["H", "2i", 0.3373, 0.037, 0.7109], ["H", "2i", 0.3365, 0.5108, 0.0954], ["H", "2i", 0.4387, 0.6786, 0.7041], ["O", "2i", 0.1286, 0.6851, 0.4173], ["O", "2i", 0.4673, 0.1526, 0.0745], ["N", "2i", 0.3552, 0.7473, 0.1834], ["N", "2i", 0.4296, 0.2938, 0.7246], ["Br", "2i", 0.283, 0.0206, 0.4454]]}}, "values": {"formation_energy_eV_per_atom": -0.127, "energy_above_hull_meV_per_atom": 231, "cohesive_energy_eV_per_atom": 5.14, "band_gap_eV": 3.97, "gap_is_direct": false, "least_direct_gap_eV": 4.01, "density_g_per_cm3": 1.69, "volume_Å3_per_atom": 10.01, "magnetic_order": "none", "covalent_groups_of_non_metals_per_formula_unit": {"C16H13BrN2O2": 1}, "dimensions_of_bonding": 0, "is_polar": false, "nearest_neighbours_Å": {"C–H": 1.08, "C–O": 1.21, "C–N": 1.32, "C–C": 1.39, "C–Br": 1.9}, "neighbours": {"C1, C2, C3, C8, C11 and C14": "1 H at 1.08 to 1.09 Å and 2 C at 1.39 Å (C–C–C 118 to 121°)", "C4": "2 H at 1.09 Å (107° apart) and 2 C at 1.50 and 1.53 Å (C–C–C 106°)", "C5 and C15": "3 C at 1.39 to 1.51 Å", "C6": "2 C at 1.39 Å (122° apart) and 1 Br at 1.90 Å", "C7 and C13": "1 O at 1.21 Å, 1 N at 1.39 to 1.40 Å and 1 C at 1.50 to 1.52 Å", "C9": "1 H at 1.09 Å and 3 C (1 at 1.51, 1 at 1.52 and 1 at 1.53 Å)", "C10": "3 H (2 at 1.09 and 1 at 1.10 Å) and 1 C at 1.50 Å", "C12": "1 H at 1.09 Å, 1 N at 1.34 Å and 1 C at 1.39 Å (N–C–C 123°)", "C16": "2 N at 1.32 and 1.43 Å and 1 C at 1.40 Å", "H1, H2, H3, H4, H5, H6, H7, H8, H9, H10, H11, H12 and H13": "1 C at 1.08 to 1.10 Å", "O1 and O2": "1 C at 1.21 Å", "N1": "3 C (1 at 1.39, 1 at 1.40 and 1 at 1.43 Å)", "N2": "2 C at 1.32 and 1.34 Å (117° apart)", "Br": "1 C at 1.90 Å"}, "lowest_mixture_of_other_formulas": [{"formula": "C", "share_of_atoms": 0.456}, {"formula": "NH3·H2O", "space_group": "Pbca", "share_of_atoms": 0.206, "formation_energy_eV_per_atom": -0.675}, {"formula": "NH4Br", "space_group": "P-43m", "share_of_atoms": 0.176, "formation_energy_eV_per_atom": -0.6, "structure_is_from": "the Materials Project"}, {"formula": "H2O", "space_group": "R-3", "share_of_atoms": 0.088, "formation_energy_eV_per_atom": -1.067, "structure_is_from": "the Materials Project"}, {"formula": "CH4", "space_group": "I-43m", "share_of_atoms": 0.073, "formation_energy_eV_per_atom": -0.258, "structure_is_from": "the Materials Project"}], "energy_above_that_mixture_meV_per_atom": 231}, "measured": ["Measured at an unlisted temperature: a = 8.611 Å, b = 9.848 Å, c = 9.948 Å, α = 68.96°, β = 68.30° and γ = 89.18° (Karolak-Wojciechowska et al., Acta Crystallographica C, 1996; COD 2005095). The relaxed volume is 6.1% smaller. In the measured cell, the relaxed fractional coordinates put every atom but H within 0.15 Å of its measured place, and every H within 0.33 Å. A measured place of H is often rough, above all where it was found with X-rays, which hardly see H and put it too near the atom that it is bonded to."], "notes_on_the_results": {"notes": ["DFT reaches this structure both by itself and after a learned potential has taken the relaxation's first steps. No distortion of lower symmetry was looked for, except any that an order of spins or orbitals brings, so the crystal may be unstable against one.", "Its volume ends 6% smaller than in the measured structure from which it began. The calculation leaves out thermal and zero-point expansion.", "The strongest bonds, judged by their lengths, form separate C₁₆H₁₃O₂N₂Br groups, and the shortest contact between those is H–H at 2.31 Å. Between atoms other than H it is O–Br at 3.06 Å.", "No moments survive from a start with parallel spins.", "The band gap is indirect, from a point near k = (0.28, 0.25, 0.06) to a point near k = (0.5, −0.21, 0.25). The least direct gap lies at a point near k = (0.33, 0.42, 0.08). Here k is in the reciprocal axes of the conventional cell."]}, "run_times": {"relaxation_and_ground_state": ["The learned potential PET-MAD, first guess at the structure, which DFT may not use (68 atoms): 50 s on 4 vCPUs (AMD EPYC).", "r²SCAN+rVV10 single point, 2 runs (68 atoms, 18 k-points, spin-polarised): 22 to 26 s each on 16 vCPUs (Intel Xeon).", "r²SCAN+rVV10 relaxation, 4 runs (68 atoms): from 30 s (64 k-points, 2 steps) to 40 s (8 k-points, 13 steps) on 16 vCPUs, summing to 2.3 min.", "r²SCAN+rVV10 single point with band energies, 2 runs (68 atoms, 18 k-points): 22 s (bands at 46 k-points) and 47 s (bands at 78 k-points) on 16 vCPUs (Intel Xeon).", "Together these used 71 vCPU-minutes."]}}